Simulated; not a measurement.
{"step": "MoF* + H* → Mo* + HF*", "face": "Mo(321)", "about": "Part of a network of reactions for the thermal atomic layer deposition of Mo on itself. The slab was cut from the crystal at rev-vdW-DF2's lattice (a = 3.149 Å), and is 8.2 Å thick, with its lowest 45% of atoms held. It has narrow (110) terraces, between close-packed steps. In rev-vdW-DF2's tests of this slab with Cl, CO and an adatom, a finer k-mesh than the energies' moved an energy of adsorption by up to 0.02 eV (0.9%), a wider cell (where the site was the same) by 0.010 eV (0.5%), and more held layers by 0.007 eV (0.4%), where the percentages are of those energies' mean size.", "method": "Plane-wave PAW DFT in our DFT code. rev-vdW-DF2 made the structures and vibrations, from starts that learned potentials proposed, and r²SCAN+rVV10, optB88-vdW and RPBE are single points on those structures. optB88-vdW is close kin to rev-vdW-DF2, so their agreement shows little, and RPBE has no dispersion, so it binds large fragments too weakly. A star marks what is adsorbed. Each fragment is alone in its cell on a clean face, where a film that grows is crowded and rough. Energies are electronic, with no zero-point energy unless they say so. The slab is Mo66, with its lowest 30 atoms held, in a cell of 1.11 nm² by 25 Å, with a dipole correction. Its k-mesh is 2×2 shifted for structures and 3×3 for energies, which are extrapolated from a Gaussian smearing of 0.2 eV. Each energy had a search for lower electronic states. rev-vdW-DF2's also tested for a magnet, and the other methods have spin only where it found one. Wavenumbers are with the slab held still, so by the reduced mass the stretch of a bond to one of its atoms is too low, by up to about half where that atom is much the lighter. Reactants and products are each at their lowest found, and apart, from runs that aren't among those timed here. Atoms count as bonded within 1.22 times the sum of their covalent radii plus 0.1 Å, and hollows of different stacking aren't told apart.", "search": "The learned potential PET-MAD began 36 scans and 80 guesses with the bonds half made, and refined the lowest, which it also tried at 24 other places. Another learned potential climbed from 32 copies of the lowest tops. DFT tried 3 of the lowest paths, and a lower one may exist. Moves between sites and conformers are taken to be faster than the step. One calculator jumped between all these structures, which is the likely cause of any warning on its trajectory's energy.", "known_errors": ["Against 15 barriers of small molecules on Ru, Rh, Ir and NiAl, derived from measurements (three are those of functionals that match molecular beams, one of them RPBE), the mean absolute error was 0.41 eV (46% of the mean size) in rev-vdW-DF2, 0.50 (55%) in r²SCAN+rVV10, 0.35 (39%) in optB88-vdW and 0.16 (18%) in RPBE. On average rev-vdW-DF2 put the 7 from the gas 0.56 eV (77%) too low, the 5 splittings on the surface 0.29 eV (31%) too low and the 3 recombinations 0.28 eV (22%) too high. In rev-vdW-DF2, 29 differences between them of over 0.2 eV (0.87 on average) were 58% off, and 86% had the right sign. So rev-vdW-DF2 missed our pass mark (0.2 eV and 25%, with differences under 50% off and 85% right in sign). RPBE met it. Trends between faces are barely tested. No measured case had a halogen, a precursor or a large ligand, or was on Mo or a silicide.", "In all 26 whole reactions that were checked against tabulated enthalpies (of metal halides, carbonyls and RuO₄), all four methods put the way from the gaseous precursor to the film too far uphill, by a mean 1.6 to 1.9 eV a molecule (47% to 57% of the mean size). Their spread doesn't show this error, and how it's shared among the steps is unknown.", "A random 162 steps were searched again on PET-MAD alone, about three times as hard and from another seed. In rev-vdW-DF2 its top was over 0.1 eV lower (about 14% of a typical barrier) in 24, and that much higher in 11. Only 10 of the lower ones were converged saddles that lead to the products, and those were at most 0.5 eV lower.", "As a test of the program alone, VASP made r²SCAN+rVV10 single points on the same structures for 1099 steps of smaller fragments without spin. Its barriers differed from our DFT code's by a mean 0.004 eV (0.6% of their mean size), and by at most 0.03."], "outcome": "The top is a saddle that was converged on DFT's forces, with a negative curvature along its mode. DFT relaxations from its two sides gave the structures before and after it. Those could stop at 0.05 eV/Å, so either may be a shelf and no true minimum.", "top_above_the_reactants_eV": {"rev-vdW-DF2": 2.21, "r²SCAN+rVV10": 2.37, "optB88-vdW": 2.28, "RPBE": 2.3, "range": "0.16 eV, 7% of their mean size (0.16 eV without RPBE)"}, "reaction_energy_eV": {"rev-vdW-DF2": 1.92, "r²SCAN+rVV10": 2.06, "optB88-vdW": 1.99, "RPBE": 1.99, "range": "0.14 eV, 7% of their mean size (0.14 eV without RPBE)", "signs": "agree"}, "rates": {"about": "By transition-state theory, at kT/h over the highest in free energy of the top and the two sides, with no tunnelling, diffusion or count of equivalent paths. Where two fragments meet, a constant is per site, and is to be multiplied by both coverages. The adsorbate's atoms vibrate harmonically on a rigid slab, with imaginary modes and those under 50 cm⁻¹ raised to that, which understates the entropy of what is loosely bound.", "°C": [200, 300, 400], "forward": {"rev-vdW-DF2_zero_point_change_to_the_top_eV": -0.08, "rev-vdW-DF2_prefactor_over_the_top_at_300_°C_per_s": "8.0e+12", "log10_rate_constant_per_s": {"rev-vdW-DF2": [-9.8, -5.8, -2.9], "r²SCAN+rVV10": [-11.5, -7.2, -4.1], "optB88-vdW": [-10.6, -6.4, -3.5], "RPBE": [-10.7, -6.6, -3.6], "range": [1.7, 1.4, 1.2], "range_without_RPBE": [1.7, 1.4, 1.2]}}, "backward": {"rev-vdW-DF2_zero_point_change_to_the_top_eV": -0.12, "rev-vdW-DF2_prefactor_over_the_top_at_300_°C_per_s": "3.5e+12", "log10_rate_constant_per_s": {"rev-vdW-DF2": [10.7, 11.1, 11.3], "r²SCAN+rVV10": [10.5, 10.9, 11.2], "optB88-vdW": [10.7, 11.0, 11.3], "RPBE": [10.5, 10.9, 11.2], "range": [0.2, 0.2, 0.1], "range_without_RPBE": [0.2, 0.2, 0.1]}}}, "in_rev-vdW-DF2": {"apart": {"MoF*": "Mo to 6 Mo", "H*": "H to 2 Mo", "Mo*": "Mo to 6 Mo", "HF*": "F to 1 Mo"}, "along_the_path": {"before": {"eV_against_the_top_on_the_structures_mesh": -2.04, "parting_Mo1–F2_Å": 2.13, "forming_F2–H3_Å": 3.17, "bonded": "Mo to 6 Mo; F to 1 Mo; H to 3 Mo"}, "top": {"eV_against_the_top_on_the_structures_mesh": 0.0, "parting_Mo1–F2_Å": 3.87, "forming_F2–H3_Å": 1.15, "bonded": "Mo to 6 Mo; F to 1 Mo; H to 1 Mo"}, "after": {"eV_against_the_top_on_the_structures_mesh": -0.07, "parting_Mo1–F2_Å": 3.91, "forming_F2–H3_Å": 0.98, "bonded": "Mo to 6 Mo; F to 1 Mo"}}, "at_the_top": {"bonds_to_the_slab_Å": {"Mo1–Mo(s)": [2.4, 2.56, 2.66, 2.91, 2.97, 3.05], "F2–Mo(s)": [2.26], "H3–Mo(s)": [2.17]}, "own_bonds_Å": {"F2–H3": 1.15}, "bader_charge_e": -0.56, "bader_charges_e": {"Mo1": -0.11, "F2": -0.7, "H3": 0.25}, "work_function_eV": {"clean": 4.45, "with_it": 4.54}, "d_band_centre_of_the_bonded_atoms_when_clean_eV": -0.2, "largest_move_of_a_slab_atom_Å": 0.14, "wavenumbers_cm-1": "828i 75 83 108 135 211 370 517 1130", "structure_Å": "Mo1 0.00 0.00 0.70; F2 -1.77 -3.16 2.04; H3 -2.42 -3.52 1.17; Mo(s) -0.90 0.17 -1.52; Mo(s) 1.15 -1.72 -1.43; Mo(s) 0.06 2.57 -0.67; Mo(s) 2.05 0.68 -0.67; Mo(s) -2.91 -0.59 0.01; Mo(s) -0.88 -2.43 0.10"}}, "run_times": ["a search for a fragment's poses with the learned potential PET-MAD (68 atoms): 213 s on 16 vCPUs (Intel Xeon).", "a search for a step's saddles with the learned potential PET-MAD (69 atoms): 3,374 s on 16 vCPUs (Intel Xeon).", "rev-vdW-DF2 search for a saddle and its ends in our DFT code, with the learned potential PET-MAD choosing the steps (69 atoms): 1,467 s on 16 vCPUs (AMD EPYC).", "rev-vdW-DF2 relaxation of a slab in our DFT code (66 atoms): 29 s on 16 vCPUs (AMD EPYC).", "rev-vdW-DF2 single point on a slab in our DFT code, with a search for lower electronic states, 3 runs (66 to 69 atoms): 16 to 357 s each on 16 vCPUs (AMD EPYC).", "r²SCAN+rVV10 single point on a slab in our DFT code, with a search for lower electronic states, 2 runs (66 to 69 atoms): 117 to 134 s each on 16 vCPUs (AMD EPYC).", "optB88-vdW single point on a slab in our DFT code, with a search for lower electronic states, 2 runs (66 to 69 atoms): 36 to 134 s each on 16 vCPUs (AMD EPYC, Intel Xeon).", "RPBE single point on a slab in our DFT code, with a search for lower electronic states, 2 runs (66 to 69 atoms): 34 to 47 s each on 16 vCPUs (AMD EPYC).", "searches for saddles and their ends with a learned potential, and not DFT (69 atoms): 55 s on one shared H100.", "rev-vdW-DF2 force constants of an adsorbate by finite differences in our DFT code (69 atoms): 232 s on 16 vCPUs (AMD EPYC)."]}